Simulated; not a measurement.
{"formula": "Ca2RhPt3Si4", "space_group": "P-4m2", "property": "plasma frequency and Fermi velocity", "method": {"name": "r²SCAN", "program": "The DFT code and BoltzTraP2 26.3.1", "known_error": "In our tests on 28 metals, its plasma frequencies missed the measured ones by 13% in the median and were mostly too high, most of all in the magnets Fe and FeSn, at 1.7 and 2.6 times the measured."}, "notes": ["BoltzTraP2 interpolated the bands from 312 irreducible k-points. The sums over the Fermi surface are at 300 K, without spin–orbit coupling. The plasma frequency is Drude's, unscreened. All electrons are taken to have one mean free path λ, which isn't calculated. Correlations that make electrons heavier are left out."], "values": {"plasma_frequency_eV": 4.23, "rms_fermi_velocity_1e5_m_per_s": 6.18, "resistivity_times_mean_free_path_1e-16_ohm_m2": 17.4, "lowest_plasma_frequency_eV": 1.88, "highest_plasma_frequency_eV": 5.0, "resistivity_times_mean_free_path_along_best_axis_1e-16_ohm_m2": 12.3, "resistivity_times_mean_free_path_along_worst_axis_1e-16_ohm_m2": 98.6}, "structure": {"cell": {"a": 4.1, "c": 10.134}, "sites": [["Ca", "2g", 0, 0.5, 0.2533], ["Rh", "1a", 0, 0, 0], ["Pt", "1b", 0.5, 0.5, 0], ["Pt", "2g", 0, 0.5, 0.6297], ["Si", "1c", 0.5, 0.5, 0.5], ["Si", "1d", 0, 0, 0.5], ["Si", "2g", 0, 0.5, 0.8687]], "relaxed_in": "r²SCAN", "starting_structure": "a calculated one from the Alexandria database"}, "ground_state": {"method": "r²SCAN", "program": "dft", "energy_above_hull_meV_per_atom": 0, "magnetic_order": "none"}, "notes_on_the_results": {"notes": ["The plasma frequency is 5.00 eV in the ab plane and 1.88 along c, with a root mean square of 4.23. On their own k-mesh, these sums have 0.31 states per eV and atom at the Fermi level.", "The resistivity times λ is 12.3 × 10⁻¹⁶ Ω m² in the ab plane and 98.6 along c, with a harmonic mean of 17.4."]}, "run_times": {"this_property": ["r²SCAN single point with band energies (10 atoms, 256 k-points, bands at 56 k-points): 38 s on 4 vCPUs (AMD EPYC).", "r²SCAN single point with band energies, 4 runs (10 atoms, 256 k-points): from 15 s (bands at 135 k-points) to 28 s (bands at 320 k-points) on 16 vCPUs (AMD EPYC), summing to 83 s.", "BoltzTraP2, band interpolation and Boltzmann transport, 3 runs (10 atoms, 7 bands): from 3 s (56 irreducible k-points) to 5 s (312 irreducible k-points) on 4 vCPUs (AMD EPYC), summing to 12 s.", "Together these used 25 vCPU-minutes."]}}